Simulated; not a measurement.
{"formula": "CaHfO3", "space_group": "Cmcm", "property": "effective masses", "method": {"name": "r²SCAN without spin–orbit coupling or phonons, as the bare bands' conductivity masses, averaged over each edge's carriers at 300 K", "program": "The DFT code and BoltzTraP2 26.3.1", "known_error": "In our tests against HSE06 with spin–orbit coupling, r²SCAN's mean masses were 8% off for the electrons of 12 semiconductors and 13% off for the holes of nine, which were mostly too light."}, "notes": ["A carrier's mass is the harmonic mean over directions.", "The distance to the next band is the least at one k-point, among the states within 0.1 eV of the edge.", "The remaining notes are on the crystal's structure and ground state.", "The gap in r²SCAN is typically 20 to 30% too narrow, by our tests."], "caution": "The crystal's structure or ground state is in some doubt; see the notes after the results.", "values": {"electron_mass_mₑ": 0.65, "electron_masses_by_direction_mₑ": {"along b": 0.48, "along c": 0.5, "along a": 1.9}, "electron_density_of_states_mass_mₑ": 0.76, "effective_density_of_conduction_states_at_300_K_per_cm3": 1.7e+19, "conduction_bottom_at": "Γ", "distance_to_the_next_conduction_band_eV": 0.27, "hole_mass_mₑ": 1.4, "hole_masses_by_direction_mₑ": {"along a": 0.8, "along b": 1.8, "along c": 2.9}, "hole_density_of_states_mass_mₑ": 3.2, "effective_density_of_valence_states_at_300_K_per_cm3": 1.4e+20, "valence_top_at": "Γ", "distance_to_the_next_valence_band_eV": 0.0}, "structure": {"cell": {"a": 7.967, "b": 8.032, "c": 8.041}, "sites": [["Ca", "4c", 0, 0.0071, 0.25], ["Ca", "4c", 0, 0.4819, 0.25], ["Hf", "8d", 0.25, 0.25, 0], ["O", "8e", 0.1864, 0, 0], ["O", "8f", 0, 0.3088, 0.5521], ["O", "8g", 0.1904, 0.2582, 0.25]], "relaxed_in": "r²SCAN", "starting_structure": "a calculated one from the Alexandria database"}, "ground_state": {"method": "r²SCAN", "program": "dft", "energy_above_hull_meV_per_atom": 32, "magnetic_order": "none"}, "notes_on_the_results": {"notes": ["Two bands meet at the valence top, to within 5 meV.", "The remaining notes are on the crystal's structure and ground state.", "The crystal lies 32 meV per atom above another structure of this formula, one from the Materials Project in space group Pnma."]}, "run_times": {"this_property": ["r²SCAN single point with band energies, 6 runs (20 atoms, 32 k-points): from 10 s (bands at 42 k-points) to 30 s (bands at 250 k-points) on 16 vCPUs (AMD EPYC), summing to 2.2 min.", "r²SCAN single point with band energies (20 atoms, 32 k-points, bands at 1 k-point): 12 s on 4 vCPUs (AMD EPYC).", "BoltzTraP2, band interpolation and Boltzmann transport (20 atoms, 10 bands, 745 irreducible k-points): 30 s on 4 vCPUs (Intel Xeon).", "Together these used 37 vCPU-minutes."]}}